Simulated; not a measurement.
{"series": "As vacancy at the dislocations of BAs", "what_changes": "the dislocation", "about": "These values are gathered from the members' own records, and the series may have further members that aren't given here. A pair of members is compared in the methods that have both. The methods disagree on it if two put it in opposite orders, each by more than any stated margin, and it's otherwise too close to tell if one is within that margin. Signs are counted likewise. A percentage is null where the mean size is within the margin. Agreement between methods doesn't show that they're right.", "quantities": [{"quantity": "the binding energy at the best place found, with the Fermi level at mid-gap unless a note says otherwise, in eV (positive for attraction)", "methods_and_checks": ["Plane-wave PAW DFT, on periodic arrays of dislocations 1 to 4 nm apart. r²SCAN relaxed the structures, and the other methods are single points. This kind of calculation missed its small check against measurements. In Si, r²SCAN binds neutral O 44% and neutral B 90% more strongly than measured, and neutral Au 53% more weakly, though measurements average over sites. A weaker check of sites, mostly against images of nitride alloys, passed with 9 of 10: in eight cases in GaN, AlN and diamond (four from one experiment) r²SCAN puts the solute on the observed side of the core, as its size alone would, and in GaN it picks the dislocation that gathers more Al, but not the one that gathers more Mg. Binding energies in other hosts, and the charge levels, are unchecked."], "members": [{"member": "90° Shockley partial (As core; double period)", "note": "Its charge is −1 at the core and 0 in the perfect crystal. Its Fermi level is 15% of the way up the gap. Its record lists doubts.", "r²SCAN": 2.4, "HSE06": 2.46, "dielectric-dependent r²SCAN hybrid": 2.41}, {"member": "90° Shockley partial (B core; double period)", "note": "Its charge is −1 at the core and −1 in the perfect crystal. In r²SCAN the clean cell would itself take up charge at that Fermi level, so the neutral line isn't the true reference there. Its record lists other doubts."}, {"member": "30° Shockley partial (As core)", "note": "Its charge is −2 at the core and −1 in the perfect crystal. In r²SCAN the clean cell would itself take up charge at that Fermi level, so the neutral line isn't the true reference there. Its record lists other doubts.", "r²SCAN": 1.65, "HSE06": 1.72, "dielectric-dependent r²SCAN hybrid": 1.73}, {"member": "30° Shockley partial (B core)", "note": "Its charge is 0 at the core and −1 in the perfect crystal. In r²SCAN the clean cell would itself take up charge at that Fermi level, so the neutral line isn't the true reference there.", "r²SCAN": 0.67, "HSE06": 0.76, "dielectric-dependent r²SCAN hybrid": 0.74}]}]}